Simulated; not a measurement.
{"property": "hyperfine couplings of a paramagnetic defect, as ESR and ENDOR would see them", "host": "diamond", "formula": "C", "defect": "Na on a site of C", "symbol": "Na_C", "charge": -2, "spin_S": "1/2", "method": "Every coupling is calculated by DFT, and not measured, in the plane-wave PAW program VASP 6.6.1 (a patched build), with the tensors as in Szász, Hornos, Marsman and Gali (Phys. Rev. B 88, 075202). Each is under its method's name: the screened hybrid HSE06; DD-PBE0, an unscreened hybrid with a share of 1/ε∞ = 0.173 of exact exchange (with ε∞ from r²SCAN in our DFT code); the meta-GGA r²SCAN; or the GGA PBEsol. With less exact exchange a trapped carrier tends to spread further. The cell has 216 sites, on r²SCAN's lattice from our DFT code, with the Γ point alone, a cutoff of 400 eV and the PAW files C and Na_pv. The starting structure and the spin came from an earlier search over sites, shapes and spins, in r²SCAN and HSE06 in our DFT code. HSE06 relaxed it at that spin, aiming at forces under 0.05 eV/Å. Each method was then made self-consistent at that one structure and spin, from HSE06's orbitals. The contact term includes VASP's perturbative term for the core's polarisation at C, which VASP finds with a GGA's potential in every method. It leaves out the frozen core's polarisation at Na. The calculation is scalar-relativistic, with no spin–orbit coupling, and so has no g shift and no orbital term. It has no vibrations either. Nuclear spins, moments and abundances are from EasySpin's table, after Stone (IAEA INDC(NDS)-0658 and 0650).", "lab_check": "For nuclei other than transition-metal guests' own, the method passed its check against 73 measured couplings of 45 centres: HSE06's median error in a coupling's size was 7%, with 65 within 30%. DD-PBE0's was 7%, r²SCAN's 10% and PBEsol's 19%. HSE06's median error in 16 measured quadrupole couplings' sizes was 8%, and 58 of 71 centres had the point group of their source's model. Signs weren't checked, and many of the measured values were read from abstracts or from others' tables. Another 8 measured centres have no finished calculation.", "known_error": "In tests in HSE06 on a few centres, the largest coupling of the atom with the most spin changed by up to 7% in a cell twice as large (5 centres, in SiC, AlN, Si₃N₄ and HfO₂), by up to 3% with a higher cutoff and finer grids (9 centres), and by under 1% when relaxed further (10). In the first two of those tests, weaker couplings changed by up to 11% and 6%. All of those were at the Γ point. For five more centres in smaller cells of InGaZnO₄, In₂O₃ and ZnO, three of them at a mean-value point, the higher cutoff and finer grids changed none by over 4%. In narrower gaps the spin reaches further, and the errors are larger: for Se⁺ in Si, in PBEsol, 512 sites on a mesh changed the nearest Si's coupling by about 20%, and a weaker one by over a factor of two. Each PAW file was tested on a few small radicals or free ions, against all-electron X2C in PySCF in the same functional, with the coupling's operator by our own code. Each isotope below has VASP's error in a for the worst test with s-like spin, and for the worst with pure p or d spin, whose a comes from polarisation alone, where there was such a test. Those errors are percentages of the all-electron HSE06 value, and a positive one lies on the side away from zero. With p or d spin, much of r²SCAN's and PBEsol's difference from HSE06 in a is this error in the core's treatment, so b and the atoms' spins compare the functionals more fairly. The field gradients weren't tested in that way. Quadrupole couplings of B, Zn, Ga, Ge and In may be somewhat off. Searching 47 defects again, with three times the random moves, found a state that was over 0.1 eV lower at 5 of their 154 stable charges (3%), all in oxides.", "definitions": "Couplings are for H = S·A·I, with the state's whole spin S, and include the sign of the isotope's magnetic moment. The isotropic part a is the contact term. The axial part b is half of the dipolar principal value of largest size, so an axial tensor has a + 2b along its axis and a − b across it. At g = 2, 28.0 MHz splits a line by 1 mT. Vzz is the electric field gradient's principal value of largest size, and η is |Vxx − Vyy|/|Vzz|. In the methods other than HSE06, b and Vzz are from the principal values whose axes lie nearest to HSE06's. An atom's spin is the net spin, in electrons, of all the space that is nearer to it than to any other atom, so a vacancy's is shared among its neighbours. The parts by angular momentum are those within its PAW sphere, which misses much of a diffuse orbital and can take in some of a neighbour's. Places are in Å from the defect's middle. They and the axes are in the Cartesian frame of the primitive cell below. A small v is a vacancy.", "notes": ["In PBEsol a level is partly filled, or a filled one lies above an empty one, so there the state isn't a gapped ground state at this spin.", "A list of an atom's neighbours stops at twelve, so more can lie within its range of lengths."], "structure_in_HSE06": {"in_words": "One Na lies on a 4-fold site of C, with 12 C at 1.86 to 2.57 Å.", "atoms_as_element_x_y_z_spin": ["Na 0.00 0.00 0.00 0.05", "C 1.08 1.07 1.07 0.60", "C -1.14 1.01 -1.16 0.03", "C -1.14 -1.16 1.01 0.03", "C 1.01 -1.15 -1.15 0.03"]}, "spin_on_all_atoms_by_element": {"HSE06": {"C": 0.95, "Na": 0.05}, "DD-PBE0": {"C": 0.95, "Na": 0.05}, "r²SCAN": {"C": 0.95, "Na": 0.05}, "PBEsol": {"C": 0.94, "Na": 0.06}}, "isotopes": {"²³Na": {"I": "3/2", "γ/2π_MHz/T": 11.269, "Q_barn": 0.104, "natural_abundance_percent": 100.0, "tests_on_radicals": {"with s-like spin": {"all_electron_a_in_HSE06_MHz": 877, "VASP's_error_percent": {"HSE06": -3, "r²SCAN": -13, "PBEsol": -3}}}}, "¹³C": {"I": "1/2", "γ/2π_MHz/T": 10.708, "natural_abundance_percent": 1.07, "tests_on_radicals": {"with s-like spin": {"all_electron_a_in_HSE06_MHz": 288, "VASP's_error_percent": {"HSE06": 1, "r²SCAN": 9, "PBEsol": 5}}, "with pure p spin": {"all_electron_a_in_HSE06_MHz": 83.2, "VASP's_error_percent": {"HSE06": 5, "r²SCAN": 40, "PBEsol": 19}}, "VASP's_error_in_b_in_HSE06_percent": 3}}}, "about_the_shells": "No symmetry was imposed on the runs. The approximate point group has those of the crystal's operations that keep the nearby atoms within 0.07 Å (0.2 Å in a flexible network, if its bonds match), and the main spins and their couplings within 15%, in HSE06 or on a mesh if one was run. Spins and tensors are averaged over it, since the supercell and its k-point often have less symmetry than the defect. Where they split like nuclei by more than that, the group found is too low. A shell is the nuclei of one element that lie about as far from the defect's middle and whose principal values match within about 5% of the largest, by symmetry or by chance. Its values are their mean, and its place, neighbours and axis are those of one of them. Only the defect's own atoms, those with the most spin and the most strongly coupled are given, and none that lies nearly as close to the defect's image in the next cell. The values are for one frozen structure, whose spin can be gathered on fewer atoms than ESR finds. A real centre that hops or tunnels between like distortions shows their average, and one on another of the host's sites may differ.", "approximate_point_group": "C3v", "shells": [{"nucleus": "²³Na", "count": 1, "role": "the defect's own", "place_Å": "0.00 0.00 0.00", "from_the_nearest_atom_with_the_most_spin_Å": 1.86, "neighbours": "12 C at 1.86 to 2.57 Å", "spin_on_each_atom": {"HSE06": 0.051, "DD-PBE0": 0.052, "r²SCAN": 0.051, "PBEsol": 0.055}, "spin_in_its_sphere_in_HSE06": {"s": -0.001, "p": 0.044}, "isotropic_a_MHz": {"HSE06": -11.4, "DD-PBE0": -16.7, "r²SCAN": -10.3, "PBEsol": -5.2}, "axial_b_MHz": {"HSE06": 38.2, "DD-PBE0": 38.1, "r²SCAN": 37.4, "PBEsol": 13.4}, "principal_values_in_HSE06_MHz": [65.0, -49.5, -49.5], "axis_of_b_in_HSE06": "0.58 0.58 0.58", "quadrupole_coupling_eQVzz/h_MHz": {"HSE06": 9.89, "DD-PBE0": 9.67, "r²SCAN": 8.86, "PBEsol": 0.91}, "η_in_HSE06": 0.0}, {"nucleus": "¹³C", "count": 1, "role": "the one with the most spin in HSE06", "place_Å": "1.08 1.07 1.07", "neighbours": "3 C at 1.47 Å and 1 Na at 1.86 Å", "spin_on_each_atom": {"HSE06": 0.6, "DD-PBE0": 0.568, "r²SCAN": 0.587, "PBEsol": 0.28}, "spin_in_its_sphere_in_HSE06": {"s": 0.027, "p": 0.408}, "isotropic_a_MHz": {"HSE06": 94.5, "DD-PBE0": 80.5, "r²SCAN": 133, "PBEsol": 23.6}, "core's_part_of_a_in_HSE06_MHz": -91.0, "axial_b_MHz": {"HSE06": 75.5, "DD-PBE0": 72.1, "r²SCAN": 76.8}, "principal_values_in_HSE06_MHz": [246, 19.0, 19.0], "axis_of_b_in_HSE06": "0.58 0.58 0.58"}, {"nucleus": "¹³C", "count": 3, "place_Å": "2.64 0.81 2.63", "from_the_nearest_atom_with_the_most_spin_Å": 2.23, "neighbours": "4 C at 1.52 to 1.55 Å", "spin_on_each_atom": {"HSE06": 0.039, "DD-PBE0": 0.038, "r²SCAN": 0.038, "PBEsol": 0.02}, "spin_in_its_sphere_in_HSE06": {"s": 0.006, "p": 0.021}, "isotropic_a_MHz": {"HSE06": 44.9, "DD-PBE0": 42.8, "r²SCAN": 46.3, "PBEsol": 22.5}, "core's_part_of_a_in_HSE06_MHz": -3.59, "axial_b_MHz": {"HSE06": 4.59, "DD-PBE0": 4.43, "r²SCAN": 4.56, "PBEsol": 2.29}, "principal_values_in_HSE06_MHz": [54.0, 40.5, 40.0], "axis_of_b_in_HSE06": "0.62 0.47 0.62"}, {"nucleus": "¹³C", "count": 3, "place_Å": "-0.05 1.74 1.74", "from_the_nearest_atom_with_the_most_spin_Å": 1.47, "neighbours": "4 C at 1.47 to 1.56 Å and 1 Na at 2.46 Å", "spin_on_each_atom": {"HSE06": -0.006, "DD-PBE0": -0.004, "r²SCAN": -0.008, "PBEsol": 0.003}, "spin_in_its_sphere_in_HSE06": {"s": -0.004, "p": -0.015}, "isotropic_a_MHz": {"HSE06": -24.1, "DD-PBE0": -21.4, "r²SCAN": -21.9, "PBEsol": -8.99}, "core's_part_of_a_in_HSE06_MHz": 2.8, "axial_b_MHz": {"HSE06": -1.03, "DD-PBE0": -1.07, "r²SCAN": -0.94, "PBEsol": -0.74}, "principal_values_in_HSE06_MHz": [-26.2, -23.3, -22.9], "axis_of_b_in_HSE06": "0.00 0.71 -0.71"}, {"nucleus": "¹³C", "count": 3, "place_Å": "-1.14 1.01 -1.16", "from_the_nearest_atom_with_the_most_spin_Å": 3.15, "neighbours": "3 C at 1.46 Å and 1 Na at 1.91 Å", "spin_on_each_atom": {"HSE06": 0.035, "DD-PBE0": 0.041, "r²SCAN": 0.039, "PBEsol": 0.12}, "spin_in_its_sphere_in_HSE06": {"s": 0.002, "p": 0.023}, "isotropic_a_MHz": {"HSE06": 5.84, "DD-PBE0": 5.55, "r²SCAN": 6.0, "PBEsol": 15.0}, "core's_part_of_a_in_HSE06_MHz": -5.14, "axial_b_MHz": {"HSE06": 4.71, "DD-PBE0": 5.38, "r²SCAN": 5.28, "PBEsol": 14.6}, "principal_values_in_HSE06_MHz": [15.3, 1.18, 1.07], "axis_of_b_in_HSE06": "0.64 -0.44 0.64"}, {"nucleus": "¹³C", "count": 3, "place_Å": "-0.06 3.50 3.50", "from_the_nearest_atom_with_the_most_spin_Å": 3.63, "neighbours": "4 C at 1.52 to 1.54 Å", "spin_on_each_atom": {"HSE06": 0.012, "DD-PBE0": 0.012, "r²SCAN": 0.012, "PBEsol": 0.007}, "spin_in_its_sphere_in_HSE06": {"s": 0.002, "p": 0.007}, "isotropic_a_MHz": {"HSE06": 11.3, "DD-PBE0": 10.8, "r²SCAN": 12.1, "PBEsol": 6.12}, "core's_part_of_a_in_HSE06_MHz": -1.33, "axial_b_MHz": {"HSE06": 1.76, "DD-PBE0": 1.71, "r²SCAN": 1.82, "PBEsol": 0.93}, "principal_values_in_HSE06_MHz": [14.8, 9.63, 9.38], "axis_of_b_in_HSE06": "-0.48 0.62 0.62"}, {"nucleus": "¹³C", "count": 3, "place_Å": "-2.73 0.81 0.81", "from_the_nearest_atom_with_the_most_spin_Å": 3.83, "neighbours": "4 C at 1.54 to 1.56 Å", "spin_on_each_atom": {"HSE06": 0.003, "DD-PBE0": 0.003, "r²SCAN": 0.003, "PBEsol": 0.004}, "spin_in_its_sphere_in_HSE06": {"s": 0.001, "p": 0.001}, "isotropic_a_MHz": {"HSE06": 6.38, "DD-PBE0": 7.11, "r²SCAN": 7.61, "PBEsol": 5.15}, "core's_part_of_a_in_HSE06_MHz": -0.14, "axial_b_MHz": {"HSE06": 0.55, "DD-PBE0": 0.56, "r²SCAN": 0.58, "PBEsol": 0.3}, "principal_values_in_HSE06_MHz": [7.47, 5.84, 5.83], "axis_of_b_in_HSE06": "1.00 -0.03 -0.03"}], "agreement_between_methods": {"about": "Each is against HSE06. The overlap is 1 − Σ|s − s′|/Σ(|s| + |s′|) over all atoms, and is 1 where their spins are the same. The counts and the mean are over the shells above that have a principal value of 5 MHz or more in HSE06, and the mean is of the changes' sizes, in the principal value whose axis lies nearest to that of HSE06's largest.", "DD-PBE0": {"overlap_of_the_atoms'_spins": 0.96, "shells_with_the_same_sign_of_a": "7 of 7", "same_strongest_shell": true, "mean_change_in_the_largest_principal_value_percent": 8}, "r²SCAN": {"overlap_of_the_atoms'_spins": 0.97, "shells_with_the_same_sign_of_a": "7 of 7", "same_strongest_shell": true, "mean_change_in_the_largest_principal_value_percent": 9}, "PBEsol": {"overlap_of_the_atoms'_spins": 0.61, "shells_with_the_same_sign_of_a": "7 of 7", "same_strongest_shell": true, "mean_change_in_the_largest_principal_value_percent": 71}}, "host_crystal": {"space_group": "Fd-3m", "primitive_cell_Å": ["0.0000 1.7799 -1.7799", "-1.7799 -1.7799 0.0000", "0.0000 1.7799 1.7799"], "supercell_matrix": [[-3, 0, 3], [-3, 0, -3], [-3, -6, -3]], "nearest_image_Å": 10.7}, "run_times": ["a rough start in PBEsol or PBEsol+U, an HSE06 relaxation, and the couplings in HSE06 and then in the three other methods, in VASP (216 atoms): 2,356 s on 16 vCPUs (AMD EPYC)."]}